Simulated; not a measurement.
{"formula": "Hf2Ni5Ir", "space_group": "Pbam", "property": "relaxed structure and formation energy", "method": {"name": "r²SCAN", "program": "dft", "known_error": "On alloys and other crystals with few anions or none in our tests, it missed measured formation enthalpies by 0.05 eV per atom and volumes by 1.5% on average. Its competing phases and elements may have used any of our builds. Put on one zero, their energies agreed within 0.13 meV per atom in nine of ten, but about one magnetic run in fifty ended in another state."}, "notes": ["A learned potential took the relaxation's first steps, and DFT finished it. No distortion of lower symmetry was looked for, except any that an order of spins or orbitals brings, so the crystal may be unstable against one.", "The values with spin–orbit coupling rest on a further run, with no atom moved and the spins started along c. All the others leave it out.", "The hull is built from a list of measured and predicted phases of these elements, in the same method. Most of those were relaxed by a learned potential and then loosely by DFT, which in a few left the potential's cell as it was.", "In our tests the cohesive energies of 22 transition metals missed by 0.4 eV per atom on average, and a compound carries its elements' errors in proportion.", "The states at the Fermi level are averaged over about 0.1 eV.", "A label such as Ni1 counts that element's sites, in the structure's order.", "The formation energy is relative to hcp Hf, ferromagnetic fcc Ni and fcc Ir.", "Our list of phases has no other structure of this formula, so none was compared."], "caution": "Some of these results are doubtful; see the notes after them.", "values": {"formation_energy_eV_per_atom": -0.551, "energy_above_hull_meV_per_atom": 9, "cohesive_energy_eV_per_atom": 5.94, "band_gap_eV": 0.0, "states_at_fermi_level_per_eV_per_atom": 0.53, "unenhanced_sommerfeld_coefficient_mJ_per_K2_per_mol_of_atoms": 1.25, "density_g_per_cm3": 13.33, "volume_Å3_per_atom": 13.12, "magnetic_order": "ferromagnetic", "kind_of_order_is_decided_in_this_method": false, "net_moment_μB_per_formula_unit": 0.19, "formation_energy_with_spin_orbit_eV_per_atom": -0.554, "band_gap_with_spin_orbit_eV": 0.0, "dimensions_of_bonding": 3, "is_polar": false, "nearest_neighbours_Å": {"Hf–Ni": 2.61, "Ni–Ni": 2.62, "Ni–Ir": 2.65}, "neighbours": {"Hf": "10 Ni at 2.61 to 2.69 Å and 2 Ir at 2.67 Å [cuboctahedron]", "Ni1": "6 Ni (2 at 2.63 and 4 at 2.65 Å), 4 Hf at 2.65 Å and 2 Ir at 2.65 Å [cuboctahedron]", "Ni2": "4 Hf (2 at 2.61, 1 at 2.68 and 1 at 2.69 Å), 6 Ni (2 at 2.62 and 4 at 2.65 Å) and 2 Ir at 2.66 Å [cuboctahedron]", "Ni3": "4 Hf (2 at 2.62 and 2 at 2.66 Å), 7 Ni (2 at 2.62, 1 at 2.63 and 4 at 2.65 Å) and 1 Ir at 2.66 Å [cuboctahedron]", "Ir": "8 Ni (2 at 2.65 and 6 at 2.66 Å) and 4 Hf at 2.67 Å [cuboctahedron]"}, "shortest_distances_of_other_pairs_Å": {"Hf–Hf": 3.71, "Ir–Ir": 3.75}, "lowest_mixture_of_other_formulas": [{"formula": "HfNi2Ir", "space_group": "P4/mmm", "share_of_atoms": 0.5, "formation_energy_eV_per_atom": -0.618, "structure_is_from": "Alexandria"}, {"formula": "HfNi3", "space_group": "P6_3/mmc", "share_of_atoms": 0.5, "formation_energy_eV_per_atom": -0.501}], "energy_above_that_mixture_meV_per_atom": 9}, "structure": {"cell": {"a": 5.297, "b": 10.582, "c": 3.746}, "sites": [["Hf", "4g", 0.2542, 0.373, 0], ["Ni", "2b", 0, 0, 0.5], ["Ni", "4g", 0.2475, 0.1269, 0], ["Ni", "4h", 0.0001, 0.7514, 0.5], ["Ir", "2d", 0, 0.5, 0.5]], "relaxed_in": "r²SCAN", "before_relaxation": {"source": "a guess, made by putting other elements into another crystal's structure, and relaxing or resizing it with learned potentials", "space_group": "Pbam", "cell": {"a": 5.304, "b": 10.593, "c": 3.722}, "sites": [["Hf", "4g", 0.2499, 0.3732, 0], ["Ni", "2b", 0, 0, 0.5], ["Ni", "4g", 0.2423, 0.1271, 0], ["Ni", "4h", 0.006, 0.7512, 0.5], ["Ir", "2d", 0, 0.5, 0.5]]}}, "notes_on_the_results": {"notes": ["The relaxed crystal is itself among the listed phases, one built by analogy with a form of Ti₂Ni₅Ir.", "The magnetic order is undecided, since no order with opposed spins was tried. DFT often gives a metal weak moments that the real one lacks, so this one's may not be real.", "Its states at the Fermi level have no value with spin–orbit coupling, since the ground state and the further runs with it and without it don't all have the same net moment, which may or may not be the coupling's doing."]}, "run_times": {"relaxation_and_ground_state": ["The learned potential PET-OMat, first guess at the structure, which DFT may not use (16 atoms): 11 s on 4 vCPUs (AMD EPYC).", "r²SCAN single point, 2 runs (16 atoms): 23 s (48 k-points, spin-polarised) and 29 s (180 k-points, light settings) on 4 vCPUs (Intel Xeon).", "r²SCAN single point, 4 runs (16 atoms): from 11 s (420 k-points) to 24 s (180 k-points, spin-polarised, light settings) on 16 vCPUs, summing to 78 s.", "r²SCAN relaxation, 4 runs (16 atoms): from 17 s (420 k-points, 4 steps) to 2.5 min (420 k-points, spin-polarised, 4 steps) on 16 vCPUs, summing to 4.4 min.", "r²SCAN single point with band energies (16 atoms, 420 k-points, bands at 210 k-points, spin-polarised): 46 s on 16 vCPUs (AMD EPYC).", "r²SCAN single point with density of states (16 atoms, 96 k-points, 768-point k-mesh for the density of states, spin-polarised): 94 s on 16 vCPUs (Intel Xeon).", "r²SCAN+SOC single point with density of states (16 atoms, 96 k-points, 768-point k-mesh for the density of states): 83 s on 16 vCPUs (AMD EPYC).", "Together these used 2.6 vCPU-hours."]}}